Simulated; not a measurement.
{"material": "amorphous Ge₂₄Ag₉Te₆₇", "family": "selector and phase-change alloys", "design": {"base": "Te", "second": "Ge", "second_percent": 24, "third": "Ag", "third_percent": 9, "fourth": null, "fourth_percent": 0}, "nominal_atomic_percent": {"Ag": 9.0, "Ge": 24.0, "Te": 67.0}, "method": "One cell of this glass, which learned potentials quenched from the melt and DFT then relaxed. One cell's values scatter about the glass's. The melts were cooled under a load, which was chosen to bring six trial glasses near their measured densities. So fast a quench leaves more disorder than a real glass has, and the composition may really crystallise or unmix. VASP then calculated the cells in r²SCAN+rVV10 at one k-point, without spin. A cell counts as relaxed if no force is over 0.15 eV/Å. A learned potential proposes how the ions follow a strain or a field, and directions in which it slides are pinned. That can leave one cell's modulus a fifth too high. The moduli are Voigt's averages, an upper bound. Neighbours are counted within 0.4 Å of the sum of their covalent radii but not across four-membered rings, and their means are over the atoms. The mean bond length averages each kind of bond's median. The formation energy is from the elements' crystals and molecules, whose runs had their own cutoff and k-meshes, with no correction. The electrons' responses are plain r²SCAN's. The spectrum is of independent electrons on a finer mesh, with the empty bands raised by HSE06's shift. Tauc's line is fitted where α is 100,000 to 400,000 per cm. The index is at 1550 nm, from that spectrum alone. The index leaves out the defects' absorption, below the Tauc gap or under 0.25 eV in r²SCAN. A nearly gapless cell's index can be a fifth from the others'.", "check_against_measurements": {"summary": "Against measurements on chalcogenide films and glasses, this method's mean error, and its root-mean-square error in a change, were: density 3% low and 4% (32 cases, and 1 with no value); Young's modulus 14% low and 20% (32 cases); index 7% high and 11% (18 cases); dielectric constant κ 4% high and 24% (8 cases, and 2 with no value); Tauc gap 22% low and 29% (27 cases). Over amorphous materials of all sorts, they were 1% high and 2% for 50 bond lengths, and 1% high and 13% for 53 coordination numbers. Between like materials the Tauc gap did no better than predicting no change. There were too few cases to judge dielectric constant κ. No formation energy or thermal conductivity was compared.", "properties": {"density": {"bar": "met", "least_change_taken_as_resolved": "10%"}, "Young's modulus": {"bar": "missed, with an error in a change of 20%, against a bar of 13% and 44% for predicting no change", "least_change_taken_as_resolved": "22%"}, "refractive index": {"bar": "missed, with an error in a change of 11%, against a bar of 3.5% and 22% for predicting no change", "least_change_taken_as_resolved": "13%"}, "mean bond length": {"bar": "missed, with an error in a change of 2.7% among films, against a bar of 2% and 22% for predicting no change", "least_change_taken_as_resolved": "4%"}, "mean coordination number": {"bar": "missed, with an error in a change of 13% (15% among films), against a bar of 10% and 69% for predicting no change", "least_change_taken_as_resolved": "17%"}}, "failed": {"Tauc gap, between like materials": "an error in a change of 29%, against a bar of 9% and 24% for predicting no change"}}, "atoms_in_the_cell": {"Ag": 8, "Ge": 24, "Te": 66}, "density_g_per_cm3": 5.841, "youngs_modulus_gpa": 26.844, "mean_coordination": 3.0, "mean_bond_length_angstrom": 2.763, "formation_energy_ev_per_atom": 0.05, "refractive_index": 4.806, "bulk_modulus_gpa": 21.965, "shear_modulus_gpa": 10.354, "hse06_gap_between_levels_at_gamma_ev": 0.273, "failures": ["It gave no response to a field. Its gap in r²SCAN is under 0.25 eV, which is too narrow for a finite field."], "structure_from_the_learned_potential": {"cubic_cell_side_angstrom": 14.485, "positions_angstrom": {"Ag": [[11.458, 14.007, 9.17], [0.173, 6.054, 8.194], [9.388, 1.764, 4.945], [8.943, 5.748, 12.164], [8.482, 2.929, 8.524], [3.685, 4.817, 10.82], [3.615, 8.457, 4.973], [2.308, 11.443, 2.181]], "Ge": [[10.735, 3.527, 9.781], [0.361, 2.745, 3.557], [8.066, 9.082, 5.443], [0.546, 10.98, 8.003], [12.9, 2.532, 6.807], [9.369, 6.593, 7.545], [2.666, 4.011, 14.247], [2.746, 13.061, 9.754], [1.446, 14.06, 6.452], [5.871, 6.288, 14.225], [7.369, 13.258, 10.465], [11.996, 6.24, 11.626], [14.358, 8.075, 9.798], [13.182, 11.456, 0.321], [7.038, 9.168, 9.846], [2.698, 0.018, 1.038], [12.785, 7.915, 1.817], [14.046, 10.445, 4.678], [12.443, 4.383, 3.318], [8.093, 4.517, 1.719], [5.49, 5.277, 6.809], [4.082, 0.973, 12.03], [3.808, 2.328, 8.271], [6.182, 12.371, 2.388]], "Te": [[10.708, 0.342, 12.723], [1.764, 0.77, 10.94], [12.845, 1.962, 9.358], [0.665, 8.158, 3.812], [10.422, 8.211, 12.264], [0.119, 6.79, 12.157], [3.988, 13.644, 3.228], [11.57, 12.42, 11.423], [2.644, 1.679, 4.567], [3.286, 5.694, 5.526], [14.197, 9.125, 14.392], [5.401, 2.593, 10.531], [4.992, 12.998, 11.614], [6.023, 6.15, 2.331], [3.944, 14.17, 7.582], [7.414, 2.225, 2.969], [9.018, 9.274, 7.942], [3.636, 9.077, 2.216], [5.105, 6.542, 9.068], [2.468, 12.454, 13.968], [8.83, 0.853, 0.938], [4.501, 9.173, 12.22], [0.651, 3.795, 6.587], [7.594, 13.423, 4.346], [0.275, 1.12, 1.269], [1.835, 9.824, 9.968], [9.794, 11.8, 4.791], [7.387, 13.154, 7.86], [11.634, 2.468, 1.475], [11.832, 5.902, 9.027], [8.349, 11.051, 11.392], [14.407, 13.393, 8.664], [1.891, 4.866, 2.198], [10.042, 6.008, 3.182], [14.193, 12.884, 12.836], [1.916, 11.358, 5.774], [2.565, 7.53, 7.602], [11.079, 7.913, 5.132], [9.496, 0.489, 7.505], [10.568, 11.727, 0.298], [6.926, 8.517, 13.384], [8.316, 1.038, 11.431], [7.201, 4.133, 13.638], [7.451, 6.25, 5.47], [3.493, 6.455, 13.129], [10.217, 7.395, 0.574], [6.339, 9.743, 2.434], [12.202, 9.665, 10.055], [13.313, 0.531, 5.072], [4.394, 1.858, 0.064], [0.912, 4.443, 10.743], [11.24, 3.908, 12.452], [11.137, 0.378, 3.258], [10.814, 3.892, 6.099], [13.486, 6.484, 5.365], [4.314, 3.571, 3.24], [5.662, 10.236, 5.729], [7.013, 13.35, 0.118], [6.112, 2.774, 6.825], [10.009, 10.139, 2.443], [5.294, 10.744, 8.489], [0.488, 2.868, 13.329], [7.836, 5.477, 9.609], [13.591, 5.479, 1.049], [12.726, 10.015, 7.253], [14.172, 12.258, 2.655]]}}, "structure_relaxed_by_dft": {"cubic_cell_side_angstrom": 14.636, "positions_angstrom": {"Ag": [[11.429, 14.203, 9.287], [0.2, 6.092, 8.273], [9.624, 1.971, 4.978], [8.964, 5.749, 12.235], [8.508, 2.889, 8.535], [3.712, 4.796, 10.884], [3.808, 8.542, 4.463], [2.327, 11.569, 2.214]], "Ge": [[10.827, 3.567, 9.85], [0.352, 2.702, 3.58], [7.999, 8.9, 5.32], [0.5, 11.119, 8.121], [13.237, 2.448, 7.024], [9.492, 6.559, 7.622], [2.647, 3.92, 14.56], [2.688, 13.207, 10.026], [1.427, 14.24, 6.69], [5.82, 6.275, 14.398], [7.438, 13.554, 10.582], [12.111, 6.316, 11.712], [14.317, 8.227, 9.831], [13.341, 11.534, 0.332], [7.373, 9.326, 9.841], [2.678, 0.044, 1.107], [12.777, 7.977, 1.787], [14.306, 10.49, 4.717], [12.551, 4.451, 3.45], [8.128, 4.556, 1.824], [5.471, 5.294, 6.91], [4.158, 1.002, 12.213], [3.782, 2.331, 8.511], [6.26, 12.552, 2.226]], "Te": [[10.776, 0.329, 12.963], [1.801, 0.859, 11.15], [12.944, 1.919, 9.581], [0.856, 8.233, 3.864], [10.471, 8.248, 12.392], [0.084, 6.962, 12.257], [4.051, 13.647, 3.222], [11.714, 12.587, 11.484], [2.633, 1.708, 4.598], [3.339, 6.04, 5.594], [14.264, 9.16, 14.495], [5.504, 2.611, 10.704], [5.088, 13.186, 11.839], [6.083, 6.272, 2.384], [3.943, 14.281, 7.834], [7.557, 2.239, 3.125], [9.122, 9.299, 7.784], [3.749, 9.282, 1.782], [5.147, 6.541, 9.206], [2.484, 12.661, 14.1], [8.993, 0.949, 1.008], [4.289, 9.332, 12.217], [0.847, 3.697, 6.946], [7.52, 13.522, 4.326], [0.234, 1.14, 1.293], [1.782, 9.86, 10.069], [9.805, 11.937, 4.702], [7.396, 13.493, 7.953], [11.882, 2.481, 1.642], [12.017, 5.992, 9.103], [8.442, 11.296, 11.413], [14.548, 13.527, 8.877], [1.944, 4.901, 2.307], [10.184, 6.008, 3.223], [14.399, 12.957, 12.978], [1.917, 11.567, 5.917], [2.536, 7.651, 7.834], [11.359, 7.973, 5.155], [9.582, 0.504, 7.499], [10.741, 11.871, 0.332], [6.709, 8.328, 12.973], [8.551, 1.189, 11.514], [7.287, 4.171, 13.869], [7.573, 6.077, 5.578], [3.417, 6.145, 13.348], [10.341, 7.369, 0.504], [6.455, 9.928, 2.046], [12.212, 9.927, 10.049], [13.552, 0.496, 5.153], [4.459, 1.868, 0.172], [0.878, 4.564, 10.852], [11.329, 3.983, 12.565], [11.29, 0.333, 3.356], [11.238, 3.904, 6.155], [13.784, 6.621, 5.449], [4.309, 3.616, 3.374], [5.665, 10.164, 5.807], [7.086, 13.796, 0.032], [5.981, 2.747, 6.913], [9.965, 10.279, 2.441], [5.304, 10.49, 8.588], [0.442, 3.13, 13.394], [7.903, 5.453, 9.648], [13.749, 5.526, 1.202], [12.856, 10.187, 7.213], [14.347, 12.317, 2.695]]}}, "run_times": ["melt and quench on the learned potential PET-MAD-S 1.6 (with VASP's single points, to correct its pressure), 6 runs (98 to 102 atoms): 3,048 to 5,562 s each on 4 vCPUs (AMD EPYC, Intel Xeon).", "r²SCAN+rVV10 relaxation in VASP, 6 runs (98 to 102 atoms): 653 to 1,487 s each on 16 vCPUs (AMD EPYC, Intel Xeon).", "r²SCAN response to a field in VASP, with no result, 3 runs: 70 to 15,444 s each on 16 vCPUs (AMD EPYC, Intel Xeon).", "r²SCAN+rVV10 elastic constants in VASP, 6 runs (98 to 102 atoms): 909 to 2,707 s each on 16 vCPUs (AMD EPYC, Intel Xeon).", "HSE06 levels in VASP, 4 runs (98 to 102 atoms): 247 to 303 s each on 16 vCPUs (AMD EPYC, Intel Xeon).", "r²SCAN optical spectrum in VASP, 4 runs (98 to 102 atoms): 394 to 704 s each on 16 vCPUs (AMD EPYC, Intel Xeon).", "r²SCAN response to a field in VASP (102 atoms): 15,503 s on 16 vCPUs (AMD EPYC).", "r²SCAN+rVV10 force constants in VASP (102 atoms): 716 s on 16 vCPUs (AMD EPYC)."]}